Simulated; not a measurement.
{"formula": "Ru2GaSn", "space_group": "P4/mmm", "property": "orbital make-up of the electronic states", "method": {"name": "r²SCAN, with Löwdin's projections of the states", "program": "our DFT code", "known_error": "In our tests on 61 crystals, our DFT code and VASP agreed within 0.05 eV on a centre and 1 point on a share nine times in ten, but another choice of orbitals often changes a share by 10 to 60% of itself, and typically moves a centre by 0.1 eV, or by 0.3 for an early metal's d and 0.7 for a metal's p."}, "notes": ["Our DFT code projects the states on free atoms' orbitals, made orthogonal by Löwdin's method, and our own script averages over energy, so counts and shares are approximate.", "A shell's centre is the mean energy of the middle 80% of its filled states, over all its element's atoms, and its marks are the means around their 10% and 90% points. Its count includes its share of the bonds, so a formally empty shell has one too.", "Energies are from the Fermi level, and states are counted down to −12 eV, or −17 for Ga 4s, Ga 4p, Sn 5s and Sn 5p. A shell may have gaps between its marks, so its centre is a mean and needn't be a level. Weight in a distant band can pull a mark far out, and the centre too.", "Densities of states are of both spins, and are converged to about 5%, except beside narrow peaks and in dips. Those at the Fermi level are averaged over about 0.1 eV, so beside a steep edge they take in its tail.", "The rest of the states lies in shells that aren't named, such as most elements' outer s, or in no orbital, as between the atoms. Most metals' empty p shells aren't projected on, so their neighbours' counts and shares take in part of that weight.", "These states are calculated without spin–orbit coupling, which would split Sn 5p."], "values": {"filled_shells": {"Ru 4d": {"electrons_per_atom": 7.6, "centre_eV": -2.06, "lower_mark_eV": -4.9, "upper_mark_eV": -0.5}, "Ga 4s": {"electrons_per_atom": 1.0, "centre_eV": -7.3, "lower_mark_eV": -9.3, "upper_mark_eV": -4.2}, "Ga 4p": {"electrons_per_atom": 2.0, "centre_eV": -3.93, "lower_mark_eV": -8.4, "upper_mark_eV": -1.2}, "Sn 5s": {"electrons_per_atom": 1.1, "centre_eV": -8.72, "lower_mark_eV": -10.6, "upper_mark_eV": -5.2}, "Sn 5p": {"electrons_per_atom": 2.4, "centre_eV": -4.42, "lower_mark_eV": -8.0, "upper_mark_eV": -1.6}}, "states_at_the_fermi_level_per_eV_per_atom": 0.35, "mean_states_per_eV_per_atom_in_ranges_from_the_fermi_level": {"−1.5 to 0 eV": 1.15, "−0.3 to 0 eV": 0.7, "0 to 0.3 eV": 0.26, "0 to 1.5 eV": 0.26}, "shares_at_the_fermi_level_percent": {"Ru 4d": 76, "Sn 5p": 7, "Ga 4p": 7, "Ga 4s": 3, "Sn 5s": 2, "the rest": 5}, "states_at_the_fermi_level_per_eV_per_atom_of_its_element": {"Ru 4d": 0.53, "Ga 4s": 0.038, "Ga 4p": 0.091, "Sn 5s": 0.03, "Sn 5p": 0.1}}, "structure": {"cell": {"a": 4.384, "c": 3.119}, "sites": [["Ru", "2e", 0, 0.5, 0.5], ["Ga", "1a", 0, 0, 0], ["Sn", "1c", 0.5, 0.5, 0]], "relaxed_in": "r²SCAN", "starting_structure": "a calculated one from the Alexandria database"}, "ground_state": {"method": "r²SCAN", "program": "our DFT code", "energy_above_hull_meV_per_atom": 39, "magnetic_order": "none"}, "notes_on_the_results": {"notes": ["Within 1.5 eV of the Fermi level the density of states, per eV and atom and averaged over about 0.1 eV, is highest (1.66) at −0.80 eV. It stays above half of that from −2.28 to −0.18 eV, which reaches beyond those 1.5 eV. Within 1.5 eV of the Fermi level it is lowest (0.18) at +1.00 eV.", "The remaining notes are on the crystal's structure and ground state.", "Another structure of this formula, one built by analogy with a form of Ru₂GaGe, in space group Fm-3m, lies 18 meV per atom below the crystal."]}, "run_times": {"this_property": ["Our DFT code, r²SCAN single point with density of states (4 atoms, 704 k-points, 4,725-point k-mesh for the density of states): 15 s on 4 vCPUs (Intel Xeon)."]}}